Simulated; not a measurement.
{"formula": "YMnFeO5", "space_group": "Pbam", "property": "magnetic ordering temperature, exchange couplings and magnons", "method": {"name": "r²SCAN linear response, with a classical Monte Carlo", "program": "The DFT code and UppASD 6.0.2"}, "notes": ["The spins are turned slightly, with all the electrons free to relax, and the energy is mapped on E = −Σ J e·e over pairs of unit vectors, so a positive J favours parallel spins.", "The response leaves out the U with which the crystal was relaxed.", "The Curie–Weiss temperature is much rougher than an ordering temperature, and can have the wrong sign where couplings compete.", "A coupling's neighbours are the number of such pairs that an atom of its first site has, on average.", "An element's sites are numbered as they come in the structure.", "The remaining notes are on the crystal's structure and ground state.", "In our tests on oxides, the gap in r²SCAN with a U missed measured ones by 0.5 eV on average, and was about as often too wide as too narrow.", "r²SCAN+U can choose the wrong magnetic order, or give one to a crystal that really has none."], "caution": "Some of these results are doubtful; see the notes after them.", "values": {"curie_temperature_K": 144, "mean_field_temperature_K": 295, "curie_weiss_temperature_K": -219, "model_keeps_the_order": true, "magnon_bandwidth_meV": 69, "mean_spins_with_what_they_induce_μB": {"Mn": 2.84, "Fe": 4.84}, "chief_couplings": [{"pair": "Mn–Mn", "distance_Å": 2.85, "neighbours": 2, "spins": "parallel", "J_meV": 6.8}, {"pair": "Fe–Fe", "distance_Å": 2.96, "neighbours": 1, "spins": "parallel", "J_meV": 7.5}, {"pair": "Fe–Fe", "distance_Å": 4.05, "neighbours": 2, "spins": "parallel", "J_meV": 0.27}, {"pair": "Fe–Fe", "distance_Å": 4.73, "neighbours": 2, "spins": "parallel", "J_meV": -1.1}, {"pair": "Fe–Fe", "distance_Å": 6.24, "neighbours": 1, "spins": "parallel", "J_meV": 1.4}, {"pair": "Mn–Fe", "distance_Å": 3.42, "neighbours": 4, "spins": "opposed", "J_meV": -17.6}, {"pair": "Mn–Fe", "distance_Å": 5.29, "neighbours": 2, "spins": "opposed", "J_meV": -0.6}, {"pair": "Mn–Fe", "distance_Å": 5.29, "neighbours": 2, "spins": "opposed", "J_meV": 0.0}]}, "structure": {"cell": {"a": 7.28, "b": 8.53, "c": 5.704}, "sites": [["Y", "4g", 0.1333, 0.3312, 0], ["Mn", "4e", 0, 0, 0.2502], ["Fe", "4h", 0.1092, 0.6465, 0.5], ["O", "4f", 0, 0.5, 0.2656], ["O", "4g", 0.1602, 0.0575, 0], ["O", "4h", 0.1495, 0.0686, 0.5], ["O", "8i", 0.1049, 0.7977, 0.2409]], "relaxed_in": "r²SCAN+U (U = 1.7 eV on Mn and 2.5 eV on Fe)", "starting_structure": "a calculated one from the Materials Project"}, "ground_state": {"method": "r²SCAN+U", "program": "dft", "energy_above_hull_meV_per_atom": 0, "magnetic_order": "ferrimagnetic"}, "notes_on_the_results": {"notes": ["In this calculation it is an insulator. The moments on O1 (0.28 μB) and O4 (0.10 μB) count as induced, and not as spins. Induced moments are by Hirshfeld's partitioning.", "All of one atom's couplings add up to: Mn +79.8, Fe +72.6 meV. In such a sum each counts as positive where it favours this order. The model fades them out between 7 and 14 Å, and each sum is of the faded ones, though the chief couplings are given whole. In the model, parallel spins lie 70 meV per spin above this order, with the structure held.", "This order isn't quite stable in the model, but cooling it in UppASD finds nothing that is lower by a thousandth of its energy.", "In one direction its order has next to no stiffness, since its layers or chains are hardly coupled or since couplings cancel, and a lone layer or chain of such spins never quite orders. So the Monte Carlo's figure is only an estimate: the temperature at which the order spreads across the finite sample that was simulated, or across one of its layers. Whether and where the real crystal orders would depend on its anisotropy and on quantum fluctuations, which are left out. In a ferrimagnet the Curie–Weiss temperature describes only the susceptibility far above the transition, and says little about the transition itself.", "The magnons are from linear spin-wave theory without anisotropy, and some spins twist almost freely, at least in one direction, so no stiffness is given for the long waves.", "The response is on a k-mesh of 72 points, with a smearing of 0.05 eV.", "With the same couplings, quantum spins that all had one S would have mean-field and Curie–Weiss temperatures (S + 1)/S times as large as these classical ones. But the model's moments differ in size, and if the real spins do too, no such factor holds.", "For Cr, Mn, Fe and Ni, r²SCAN's couplings are usually too strong (judging by Alaei et al., arXiv:2504.15764). Classical spins order too low, which partly hides that in the temperature."]}, "run_times": {"this_property": ["r²SCAN single point (32 atoms, 48 k-points, spin-polarised, light settings): 11 s on 16 vCPUs (AMD EPYC).", "r²SCAN single point with exchange couplings (32 atoms, 72 k-points, spin-polarised): 12 min on 16 vCPUs (Intel Xeon).", "UppASD, classical Heisenberg Monte Carlo temperature scan with the model's ground state and spin waves (8 spins and 1,026 couplings per cell, supercells of some thousands of spins): 7.3 min on 2 vCPUs (AMD EPYC).", "Together these used 3.5 vCPU-hours."]}}